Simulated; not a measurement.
{"formula": "Ba6BiAs2P", "space_group": "P2_1/c", "property": "spin–orbit splittings at the band edges", "method": {"name": "r²SCAN with spin–orbit coupling", "program": "dft", "known_error": "In our tests on 11 semiconductors with no atom heavier than tellurium, r²SCAN's split-off energies were typically 5% under the measured ones (in Carrier and Wei, arXiv:cond-mat/0403409), while its gaps are usually too narrow, and its spin splittings have had only one test against measurement (Sakano et al., arXiv:1205.3005)."}, "notes": ["The bands, and so the gap, were made self-consistent with spin–orbit coupling, with no atom moved.", "The crystal has an inversion, which with time reversal keeps every level twofold, so no band's spins are split.", "Coordinates of k are in the reciprocal axes of the conventional cell.", "The remaining notes are on the crystal's structure and ground state.", "Without spin–orbit coupling, the gap in r²SCAN+rVV10 of a compound of Pb, Bi or Po can be far wider than the real one, as it is in PbTe and Bi₂Te₃.", "With spin–orbit coupling a gap in r²SCAN+rVV10 is usually too narrow, so it needn't be nearer the real one than the gap without."], "structure": {"cell": {"a": 8.336, "b": 8.819, "c": 14.02, "beta": 123.67}, "sites": [["Ba", "4e", 0.1339, 0.16, 0.4561], ["Ba", "4e", 0.2081, 0.7064, 0.3882], ["Ba", "4e", 0.4226, 0.109, 0.2631], ["Bi", "2a", 0, 0, 0], ["As", "4e", 0.2077, 0.0631, 0.7232], ["P", "2d", 0.5, 0, 0.5]], "relaxed_in": "r²SCAN+rVV10", "starting_structure": "a calculated one from the Alexandria database"}, "values": {"r²SCAN_gap_without_the_coupling_eV": 1.0, "r²SCAN_gap_with_the_coupling_eV": 0.83, "valence_top_at": "zone-boundary point k = (0.5, 0.5, −0.5)", "conduction_bottom_at": "Γ", "valence_spin_splitting_meV": 0, "valence_spin_splitting_coefficient_α_eV_Å": 0, "conduction_spin_splitting_meV": 0, "conduction_spin_splitting_coefficient_α_eV_Å": 0}, "ground_state": {"method": "r²SCAN+rVV10", "program": "dft", "energy_above_hull_meV_per_atom": 106, "magnetic_order": "none"}, "notes_on_the_results": {"notes": ["Without the coupling, neither edge is a threefold level that lies clear of the other bands, so no split-off energy is given."]}, "run_times": {"this_property": ["r²SCAN single point (20 atoms, 12 k-points): 27 s on 4 vCPUs (AMD EPYC).", "r²SCAN single point (20 atoms, 54 k-points): 15 s on 16 vCPUs (AMD EPYC).", "r²SCAN single point with band energies, 2 runs (20 atoms, 36 k-points): 9 s (bands at 11 k-points) and 26 s (bands at 78 k-points) on 16 vCPUs (AMD EPYC).", "r²SCAN+SOC single point with band energies (20 atoms, 24 k-points, with a search for the band edges over many further k-points): 51 s on 16 vCPUs (AMD EPYC).", "Together these used 29 vCPU-minutes."]}}